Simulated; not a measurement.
{"formula": "K3CeAc2S6", "space_group": "C2/m", "property": "magnetic ground state among collinear orders", "method": {"name": "r²SCAN+rVV10", "program": "dft", "known_error": "On compounds of Ce, Yb and the actinides in our tests, it told rightly whether a magnet has a net moment or is an antiferromagnet in 29 of 41, and gave moments to 30 of 43 that have no magnetic order."}, "notes": ["The moments are spins alone, and a site's is that within a sphere whose radius is about 0.4 of its atom's shortest bond.", "The values with spin–orbit coupling rest on a further run, with no atom moved and the spins started along c. All the others leave it out. A small change in Ce's spin doesn't show that the coupling matters little.", "r²SCAN leaves the 4f electron of trivalent Ce at the Fermi level, which can make an insulator a metal. A partly filled 4f shell has several states in r²SCAN, and a calculation can end in one that is up to 0.1 eV per atom above the lowest.", "The moment on Ce is the spin alone, without the orbital moment, which opposes the spin and is usually larger."], "caution": "Some of these results are doubtful; see the notes after them.", "values": {"magnetic_order": "ferromagnetic", "kind_of_order_is_decided_in_this_method": false, "net_moment_μB_per_formula_unit": 1.0, "magnetisation_T": 0.033, "site_moments_μB": {"Ce": 1.0}, "with_spin_orbit": {"sizes_of_spin_moments_μB": {"Ce": 0.99}, "net_spin_moment_μB_per_formula_unit": 0.99}, "without_it_on_the_same_k_points": {"sizes_of_spin_moments_μB": {"Ce": 1.0}, "net_spin_moment_μB_per_formula_unit": 1.0}, "list_of_orders": [{"order": "spins opposed in none of the Ce–Ce pairs at 7.53 Å and all at 7.70 Å", "energy_meV_per_magnetic_atom": 0.0}, {"order": "parallel spins", "energy_meV_per_magnetic_atom": 0}, {"order": "spins opposed in 2/3 of the Ce–Ce pairs at 7.53 Å and all at 7.70 Å", "energy_meV_per_magnetic_atom": 0.1}, {"order": "spins opposed in 2/3 of the Ce–Ce pairs at 7.53 Å and none at 7.70 Å", "energy_meV_per_magnetic_atom": 0.1}]}, "structure": {"cell": {"a": 7.529, "b": 13.043, "c": 7.698, "beta": 109.04}, "sites": [["K", "2a", 0, 0, 0], ["K", "4g", 0, 0.3335, 0], ["Ce", "2d", 0, 0.5, 0.5], ["Ac", "4h", 0, 0.1667, 0.5], ["S", "4i", 0.2485, 0, 0.7148], ["S", "8j", 0.2336, 0.3383, 0.7158]], "relaxed_in": "r²SCAN+rVV10", "starting_structure": "a calculated one from the Alexandria database"}, "ground_state": {"method": "r²SCAN+rVV10", "program": "dft", "energy_above_hull_meV_per_atom": 4}, "notes_on_the_results": {"notes": ["By their coarse meshes of k-points, the list's energies can be several meV off.", "The magnetic order is undecided, since the lowest states are too close to rank with confidence. One of them has opposed spins and no net moment, and the values are for another. The spins lie 7.5 Å or more apart and hardly couple, so they would be paramagnetic at all but the lowest temperatures.", "This is the lowest state found from seven collinear starts. The list's distances and energies, per Ce, are from rougher runs with fewer k-points, on the structure relaxed from parallel spins. With the full k-points, and relaxed only where that promised a gain, the best other state lies within 0.1 meV per Ce of it. The list leaves out the state without moments, which lies at +677.", "Beside the open 4f shell of trivalent Ce, the gap in r²SCAN+rVV10 usually opens at the 4f levels, and one of this size was typically a third of HSE06's in our tests."]}}